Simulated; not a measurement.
{"formula": "K3VO3S", "space_group": "P2_1/m", "property": "point defect", "of": {"defect": "S vacancy"}, "method": {"name": "DD-RSH-CAM supercell at one k-point, with the atoms held where r²SCAN left them after a search in PBEsol, and corrected for its size", "program": "VASP 6.6.1, with our DFT code for the band gap and the permittivities, and pydefect 0.10.1 for the correction", "known_error": "Seven anion vacancies' levels were 0.2 eV from measured ones on average."}, "notes": ["Charges from +2 to 0 were calculated, in a supercell of 64 atoms whose images lie 11.3 Å apart. There, at one mean-value k-point, away from Γ, VASP relaxed six defect structures with PBEsol, and then, with r²SCAN, the best at each charge that the defect held. A relaxation stops, often at its first step in the second functional, once it is predicted to gain under 4 meV more in the first or 8 meV in the second, and that gain is counted. One that runs out of steps may have up to 50 meV left. The size correction (after Kumagai and Oba) uses a static permittivity of 5.9 to 7.6 by axis.", "VASP then ran DD-RSH-CAM on three of the defect's structures and on the perfect cell, with the atoms held. Those are the states that were stable in r²SCAN or might become so, and the hybrid hasn't tested any other charge. The valence-band top is the perfect cell's highest level, moved by r²SCAN's step from its k-point to the true top, and the gap of 6.4 eV is DD-RSH-CAM's by our DFT code. DD-RSH-CAM's share of exact exchange falls from 100% at short range to 34% at long range, which is the inverse of the crystal's electronic permittivity, and is half way between at 0.4 Å. Where a band edge is made of d levels whose shell isn't full, DD-RSH-CAM's gap can be far too wide: by 1 to 3 eV in the monoxides from MnO to NiO (Liu et al., 2020, J. Phys.: Condens. Matter 32, 015502). In our tests it is 0.7 eV too wide in TiO₂, whose shell is empty, and in LiCoO₂, whose cobalt has no moment, it is 6.5 eV where HSE06 gives 4.2.", "Only the nearest neighbours are listed, so longer bonds may be left out.", "The remaining notes are on the crystal's structure and ground state.", "In a chromate or an alkali metal's vanadate, the gap in r²SCAN can be too wide, as four were by 15 to 23% in our tests."], "caution": "Some of these results are doubtful; see the notes after them.", "values": {"host_band_gap_eV": 6.41, "stable_charges": [2, 1, 0], "further_charges_may_be_stable": true, "transition_levels": [{"charges": "+2/+1", "above_valence_band_eV": 0.15, "below_conduction_band_eV": 6.27}, {"charges": "+1/0", "above_valence_band_eV": 3.85, "below_conduction_band_eV": 2.56}]}, "structure": {"cell": {"a": 6.595, "b": 5.872, "c": 8.77, "beta": 103.12}, "sites": [["K", "2e", 0.1865, 0.25, 0.0313], ["K", "2e", 0.2551, 0.25, 0.4996], ["K", "2e", 0.7194, 0.25, 0.223], ["V", "2e", 0.8019, 0.25, 0.709], ["O", "2e", 0.6891, 0.25, 0.5157], ["O", "4f", 0.0485, 0.5161, 0.2425], ["S", "2e", 0.5556, 0.25, 0.8475]], "relaxed_in": "r²SCAN", "starting_structure": "a calculated one from the Materials Project"}, "ground_state": {"method": "r²SCAN", "program": "our DFT code", "energy_above_hull_meV_per_atom": 0, "magnetic_order": "none"}, "notes_on_the_results": {"notes": ["As the Fermi level rises through the gap, the defect's charge goes from +2 to +1, then 0. (+2/+1) lies 0.15 eV above the valence-band top and 6.27 eV below the conduction-band bottom. (+1/0) lies 3.85 eV above the valence-band top and 2.56 eV below the conduction-band bottom. No negative state was found to be stable in the gap.", "Counting from the valence-band top, the study from r²SCAN's energies, in HSE06's gap of 4.3 eV, has (+1/0) at 2.49 eV. That puts (+1/0) 1.85 eV below HSE06's conduction-band bottom.", "At a charge of +2, one O atom nearby moves 1.1 Å, and then has 1 V at 1.66 Å, while 2 other O atoms move 0.5 Å towards the site. At a charge of +1, with one unpaired electron and 77% of the atoms' spin on one V, its nearest V (at first 2.24 Å away) moves by under 0.05 Å on average. At a charge of 0, its nearest V (at first 2.24 Å away) moves about 0.05 Å outwards.", "At a charge of +2, DD-RSH-CAM leaves a force of 1.4 eV/Å, net of any in the perfect cell, on an atom, so that state might gain up to some tenths of an eV by relaxing.", "No run was made at a negative charge, since the search stops where PBEsol shows no level of the defect's own for more electrons, so such a state isn't ruled out. That near the valence-band top, and at so high a charge, (+2/+1) may not lie in the gap at all, given the error of the correction for the cell's size.", "In the study in r²SCAN, the last hole at a charge of +2 is bound hardly more deeply, if at all, than one that traps itself in the perfect crystal, which gains 0.51 eV with its self-interaction avoided. So it may belong or pass to the host, and that charge may not be stable."]}, "run_times": {"this_property": ["Our DFT code, r²SCAN DFPT permittivity and Born charges with their ground state (16 atoms, 36 k-points, further k-points of its own for the field's response): 12 s on 16 vCPUs (AMD EPYC).", "Our DFT code, RPA@r²SCAN dielectric matrix at one q-point with its ground state (16 atoms, 2 k-points, 1,380 empty bands, 150 eV screening cutoff): 55 s on 16 vCPUs (Intel Xeon).", "Our DFT code, DD-RSH-CAM single point (16 atoms, 18 k-points): 49 s on 16 vCPUs (Intel Xeon).", "Our DFT code, DD-RSH-CAM's screened stand-in single point with band energies (16 atoms, 18 k-points, bands at 3 k-points): 71 s on 16 vCPUs (AMD EPYC).", "Our DFT code, r²SCAN single point (16 atoms, 36 k-points): 10 s on 4 vCPUs (Intel Xeon).", "Our DFT code, HSE06 single point with band energies (16 atoms, 18 k-points, bands at 3 k-points): 74 s on 16 vCPUs (AMD EPYC).", "Our DFT code, r²SCAN single point with band energies (16 atoms, 75 k-points, bands at 4 k-points): 15 s on 4 vCPUs (Intel Xeon).", "Our DFT code, r²SCAN DFPT Γ-point phonons, permittivity and Born charges with their ground state (16 atoms, 36 k-points, further k-points of its own for the field's response): 24 s on 16 vCPUs (AMD EPYC).", "pydefect, finite-size charge corrections, 8 runs: 2 to 4 s each on 4 vCPUs, summing to 23 s.", "Its runs, timed or not, include those on the perfect crystal, and the semilocal search for the defect's structures."]}}